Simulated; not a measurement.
{"formula": "Cd3BeTe4", "space_group": "P-43m", "property": "point defect", "of": {"defect": "interstitial Te"}, "method": {"name": "HSE06 supercell at one k-point, with the atoms held where r²SCAN+rVV10 left them after a search in PBEsol, and corrected for its size", "program": "VASP 6.6.1, with our DFT code for the band gap and the permittivities, and pydefect 0.10.1 for the correction"}, "notes": ["Charges from +4 to −2 were calculated, in a supercell of 48 atoms whose images lie 10.9 Å apart. There, at one mean-value k-point, away from Γ, VASP relaxed 25 defect structures with PBEsol, and then, with r²SCAN+rVV10, the best at each charge that the defect held. A relaxation stops, often at its first step in the second functional, once it is predicted to gain under 4 meV more in the first or 8 meV in the second, and that gain is counted. One that runs out of steps may have up to 50 meV left. The size correction (after Kumagai and Oba) uses a static permittivity of 10.2.", "Each charge's spin was chosen at a k-point that splits degenerate levels, and in PBEsol unless another came close there, so a higher one may be the true one. Only its likeliest places were calculated, so a lower one may have been missed. Only the nearest neighbours are listed, so longer bonds may be left out.", "The remaining notes are on the crystal's structure and ground state.", "The gap in r²SCAN+rVV10 is typically 20 to 30% too narrow, by our tests.", "With spin–orbit coupling a gap in r²SCAN+rVV10 is usually too narrow, so it needn't be nearer the real one than the gap without."], "caution": "Some of these results are doubtful; see the notes after them.", "structure": {"cell": {"a": 6.294}, "sites": [["Cd", "3c", 0, 0.5, 0.5], ["Be", "1a", 0, 0, 0], ["Te", "4e", 0.2278, 0.2278, 0.2278]], "relaxed_in": "r²SCAN+rVV10", "starting_structure": "a calculated one, made by putting other elements into a structure from the Materials Project or the Crystallography Open Database and relaxing it with the learned potential PET-OMat"}, "values": {"host_band_gap_eV": 2.1, "stable_charges": [2, 1, 0, -2], "transition_levels": [{"charges": "+2/+1", "above_valence_band_eV": 0.07, "below_conduction_band_eV": 2.02}, {"charges": "+1/0", "above_valence_band_eV": 0.34, "below_conduction_band_eV": 1.76}, {"charges": "0/-2", "above_valence_band_eV": 1.7, "below_conduction_band_eV": 0.39}]}, "ground_state": {"method": "r²SCAN+rVV10", "program": "our DFT code", "energy_above_hull_meV_per_atom": 30, "magnetic_order": "none"}, "notes_on_the_results": {"notes": ["VASP then ran HSE06 on six of the defect's structures and on the perfect cell, with the atoms held. Those are the states that were stable in r²SCAN or might become so, and the hybrid hasn't tested any other charge. The valence-band top is the perfect cell's highest level, moved by r²SCAN's step from its k-point to the true top, and the gap of 2.1 eV is HSE06's by our DFT code. These values leave out spin–orbit coupling, which narrows the ground state's gap by 0.26 eV.", "As the Fermi level rises through the gap, the defect's charge goes from +2 to +1, then 0, then −2. (+2/+1) lies 0.07 eV above the valence-band top and 2.02 eV below the conduction-band bottom. (+1/0) lies 0.34 eV above the valence-band top and 1.76 eV below the conduction-band bottom. (0/−2) lies 1.70 eV above the valence-band top and 0.39 eV below the conduction-band bottom. It takes more than one electron at once (negative U), and there the charge −1 lies 0.37 eV higher.", "Counting from the valence-band top, the study from r²SCAN+rVV10's energies, in the same gap, has (+1/0) at 0.35 eV; (0/−2) at 1.59 eV.", "At a charge of −2, it has 6 Cd at 2.86 to 3.06 Å and 4 Te at 3.48 Å. At a charge of 0, it has 3 Cd at 2.78 to 2.92 Å and 1 Te at 2.80 Å, and one Te atom has moved 1.4 Å away from it. At a charge of +1, with one unpaired electron and 49% of the atoms' spin on one Te, it has 1 Te at 2.74 Å and 3 Cd at 2.82 to 2.96 Å, and one Te atom has moved 1.4 Å away from it. At a charge of +2, it has 2 Te at 2.76 Å and 1 Cd at 2.80 Å, and one Cd atom has moved 1.6 Å away from it.", "That near the valence-band top, and at so high a charge, (+2/+1) may not lie in the gap at all, given the error of the correction for the cell's size."], "on_the_method": {"known_error": "This sort of defect wasn't checked systematically, but donors' levels deeper than 0.1 eV were 0.3 eV from measured ones on average, and anion vacancies' 0.5 eV."}}, "run_times": {"this_property": ["Our DFT code, r²SCAN single point, 2 runs (8 atoms): 6 s (54 k-points) and 12 s (256 k-points) on 4 vCPUs (AMD EPYC).", "Our DFT code, r²SCAN single point with band energies, 2 runs (8 atoms, 54 k-points): 6 s (bands at 8 k-points) and 7 s (bands at 19 k-points) on 4 vCPUs (AMD EPYC).", "Our DFT code, HSE06 single point with band energies (8 atoms, 54 k-points, bands at 2 k-points): 37 s on 16 vCPUs (AMD EPYC).", "Our DFT code, r²SCAN single point with band energies (8 atoms, 5×5×5 k-mesh, bands at 4 k-points): 9 s on 4 vCPUs (AMD EPYC).", "Our DFT code, r²SCAN DFPT Γ-point phonons, permittivity and Born charges with their ground state (8 atoms, 54 k-points, 6×6×6 k-mesh for the density and further k-points of its own for the field's response): 1.8 min on 4 vCPUs (AMD EPYC).", "pydefect, finite-size charge corrections, 40 runs: 2 to 4 s each on 4 vCPUs (AMD EPYC), summing to 1.8 min.", "Its runs, timed or not, include those on the perfect crystal, and the semilocal search for the defect's structures."]}}